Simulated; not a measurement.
{"formula": "MgMo3S4", "space_group": "P-1", "property": "quasiparticle band gap", "method": {"name": "G₀W₀ from r²SCAN, without phonons or spin–orbit coupling, but for the values that name the coupling", "program": "dft", "known_error": "In our tests on nine chalcogenides, nitrides and silicides of early transition metals, G₀W₀ from r²SCAN missed the measured gap by 0.15 eV on average, and was usually too wide."}, "notes": ["For the gap with spin–orbit coupling, each band edge is moved as the coupling moves it in r²SCAN.", "The DFT code gives the quasiparticle levels, and our own scripts extrapolate them in plane waves and k-points and interpolate them onto a denser mesh of k-points.", "Coordinates of k are in the reciprocal axes of the conventional cell."], "structure": {"cell": {"a": 6.571, "b": 6.627, "c": 6.691, "alpha": 100.07, "beta": 90.94, "gamma": 98.09}, "sites": [["Mg", "2i", 0.0167, 0.209, 0.3973], ["Mo", "2i", 0.2306, 0.4043, 0.0438], ["Mo", "2i", 0.4164, 0.5313, 0.7359], ["Mo", "2i", 0.4589, 0.7718, 0.1039], ["S", "2i", 0.1441, 0.7061, 0.902], ["S", "2i", 0.2028, 0.1731, 0.7101], ["S", "2i", 0.2688, 0.6232, 0.3872], ["S", "2i", 0.364, 0.1384, 0.2106]], "relaxed_in": "r²SCAN", "starting_structure": "a calculated one from the Alexandria database"}, "values": {"band_gap_eV": 1.72, "gap_type": "indirect", "valence_top_at": "near k = (0.27, 0.1, 0.17)", "conduction_bottom_at": "near k = (0.15, −0.23, 0.53)", "least_direct_gap_eV": 1.82, "least_direct_gap_at": "near k = (−0.12, 0.2, 0.43)", "numerical_error_eV": 0.06, "quasiparticle_weight_at_valence_top": 0.75, "quasiparticle_weight_at_conduction_bottom": 0.75, "gap_between_the_same_states_in_r²SCAN_eV": 1.34, "gap_between_the_same_states_with_bare_exchange_eV": 7.1, "band_gap_with_spin_orbit_eV": 1.72, "least_direct_gap_with_spin_orbit_eV": 1.82}, "ground_state": {"method": "r²SCAN", "program": "dft", "energy_above_hull_meV_per_atom": 0, "band_gap_eV": 1.34, "magnetic_order": "none"}, "notes_on_the_results": {"notes": ["On 27 k-points, with the screening and the empty bands cut off at 100 eV, G₀W₀'s gap is an unconverged 1.69 eV. Extrapolating the mesh, from 12 and 27 points, changes that by 0.00 eV. Extrapolating the basis, by runs with harder PAW files and cutoffs of up to 260 eV on a coarser mesh, and by a remainder that is fitted to higher cutoffs in small cells, changes it by +0.03 eV. An edge lies between the mesh's points, where the correction is interpolated. The numerical error is about ±0.06 eV, mostly from the basis.", "Spin–orbit coupling changes r²SCAN's gap by under 0.02 eV."]}, "run_times": {"this_property": ["G₀W₀@r²SCAN quasiparticle energies with their ground state, 3 runs (16 atoms): from 11 s (12 k-points, 720 bands, 100 eV screening cutoff) to 34 s (3×3×3 k-mesh, 720 bands, 100 eV screening cutoff) on 16 vCPUs (AMD EPYC), summing to 68 s.", "G₀W₀@r²SCAN quasiparticle energies with their ground state, 3 runs (16 atoms, 2 k-points): from 15 s (720 bands, 100 eV screening cutoff) to 44 s (1,442 bands, 165 eV screening cutoff) on 4 vCPUs, summing to 90 s.", "r²SCAN single point with band energies, 2 runs (16 atoms, 36 k-points): 10 s (bands at 4 k-points) and 16 s (bands at 17 k-points) on 4 vCPUs.", "r²SCAN+SOC single point with band energies (16 atoms, 36 k-points, with a search for the band edges over many further k-points): 15 s on 16 vCPUs (AMD EPYC).", "Together these used 30 vCPU-minutes."]}}